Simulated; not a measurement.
{"formula": "HfGeSe4", "space_group": "Cmc2_1", "property": "effective masses", "method": {"name": "r²SCAN+rVV10 without spin–orbit coupling or phonons, as the bare bands' conductivity masses, averaged over each edge's carriers at 300 K", "program": "The DFT code and BoltzTraP2 26.3.1", "known_error": "In our tests against HSE06 with spin–orbit coupling, r²SCAN's mean masses were 8% off for the electrons of 12 semiconductors and 13% off for the holes of nine, which were mostly too light."}, "notes": ["The layers lie in the ac plane.", "A carrier's mass is the harmonic mean over directions.", "The distance to the next band is the least at one k-point, among the states within 0.1 eV of the edge.", "Coordinates of k are in the reciprocal axes of the conventional cell."], "caution": "Some of these results are doubtful; see the notes after them.", "structure": {"cell": {"a": 3.718, "b": 15.115, "c": 10.38}, "sites": [["Hf", "4a", 0, 0.1521, 0], ["Ge", "4a", 0, 0.2776, 0.2006], ["Se", "4a", 0, 0.1173, 0.7328], ["Se", "4a", 0, 0.2261, 0.4256], ["Se", "4a", 0, 0.4032, 0.6777], ["Se", "4a", 0, 0.4791, 0.4787]], "relaxed_in": "r²SCAN+rVV10", "starting_structure": "a calculated one from the Alexandria database"}, "values": {"electron_mass_mₑ": 0.49, "electron_masses_by_direction_mₑ": {"along a": 0.35, "along c": 0.54, "along b": 0.7}, "electron_mass_within_layers_mₑ": 0.43, "electron_density_of_states_mass_mₑ": 0.98, "effective_density_of_conduction_states_at_300_K_per_cm3": 2.4e+19, "conduction_bottom_at": "zone-boundary point k = (0, 1, 0)", "distance_to_the_next_conduction_band_eV": 0.0, "hole_mass_mₑ": 0.5, "hole_masses_by_direction_mₑ": {"along c": 0.28, "along b": 0.64, "along a": 1.1}, "hole_mass_within_layers_mₑ": 0.45, "hole_density_of_states_mass_mₑ": 0.59, "effective_density_of_valence_states_at_300_K_per_cm3": 1.1e+19, "valence_top_at": "zone-boundary point k = (0, 1, 0)", "distance_to_the_next_valence_band_eV": 0.65}, "ground_state": {"method": "r²SCAN+rVV10", "program": "dft", "energy_above_hull_meV_per_atom": 47, "magnetic_order": "none"}, "notes_on_the_results": {"notes": ["HSE06 puts the conduction bottom at zone-boundary point k = (0, 0, 0.5), so the electrons' masses may differ from these.", "The remaining notes are on the crystal's structure and ground state.", "At its size, the gap in r²SCAN+rVV10 is typically 20 to 40% too narrow, by our tests, and can be under half the real one."]}, "run_times": {"this_property": ["r²SCAN+rVV10 single point with band energies, 6 runs (12 atoms, 80 k-points): from 18 s (bands at 48 k-points) to 42 s (bands at 320 k-points) on 16 vCPUs (AMD EPYC), summing to 3.3 min.", "BoltzTraP2, band interpolation and Boltzmann transport (12 atoms, 4 bands, 604 irreducible k-points): 17 s on 4 vCPUs (AMD EPYC).", "Together these used 54 vCPU-minutes."]}}